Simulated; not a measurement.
{"formula": "RbK2Sn2Cl7", "space_group": "Imm2", "property": "electric field gradients and quadrupole couplings", "method": {"name": "r²SCAN+rVV10", "program": "dft", "known_error": "In our tests on 74 crystals, 83 quadrupole couplings of various elements lay typically 10% from the measured ones, and within 25% four times in five, though small ones can be far off."}, "notes": ["The gradients are for atoms at rest. Vzz is the tensor's principal value of largest size. A coupling is the size of eQVzz/h, for the isotope's tabulated quadrupole moment Q (Stone, IAEA, INDC(NDS)-0833, 2021). A site's number counts its element's sites in the structure's order.", "Spin–orbit coupling is left out, which can move the gradients at and beside Sn. In our tests it moved some heavy elements' by next to nothing, and Bi's in Bi₂Se₃ by over half.", "The remaining notes are on the crystal's structure and ground state.", "The gap of a halide in r²SCAN+rVV10 is typically 25 to 35% too narrow, by our tests.", "With spin–orbit coupling a gap in r²SCAN+rVV10 is usually too narrow, so it needn't be nearer the real one than the gap without."], "caution": "The crystal's structure or ground state is in some doubt; see the notes after the results.", "values": {"sites": {"Rb": {"Vzz_1e21_V_per_m2": 2.22, "asymmetry": 0.67, "isotope": "87Rb", "quadrupole_coupling_size_MHz": 7.17, "highest_NQR_line_MHz": 3.85}, "K": {"Vzz_1e21_V_per_m2": 1.74, "asymmetry": 0.75, "isotope": "39K", "quadrupole_coupling_size_MHz": 2.54, "highest_NQR_line_MHz": 1.38}, "Sn": {"Vzz_1e21_V_per_m2": -12.7, "asymmetry": 0.34}, "Cl1": {"Vzz_1e21_V_per_m2": 11.3, "asymmetry": 0.19, "Vzz_axis": "along b (towards a neighbouring Sn)", "isotope": "35Cl", "quadrupole_coupling_size_MHz": 22.2, "highest_NQR_line_MHz": 11.2}, "Cl2": {"Vzz_1e21_V_per_m2": 10.9, "asymmetry": 0.22, "Vzz_axis": "along a (towards a neighbouring Sn)", "isotope": "35Cl", "quadrupole_coupling_size_MHz": 21.4, "highest_NQR_line_MHz": 10.8}, "Cl3": {"Vzz_1e21_V_per_m2": 4.54, "asymmetry": 0.29, "Vzz_axis": "towards a neighbouring Sn", "isotope": "35Cl", "quadrupole_coupling_size_MHz": 8.97, "highest_NQR_line_MHz": 4.55}, "Cl4": {"Vzz_1e21_V_per_m2": 12.3, "asymmetry": 0.04, "Vzz_axis": "towards a neighbouring Sn", "isotope": "35Cl", "quadrupole_coupling_size_MHz": 24.2, "highest_NQR_line_MHz": 12.1}}}, "structure": {"cell": {"a": 5.665, "b": 22.945, "c": 6.15}, "sites": [["Rb", "2a", 0, 0, 0], ["K", "4d", 0, 0.2714, 0.2773], ["Sn", "4d", 0, 0.3828, 0.8438], ["Cl", "2b", 0, 0.5, 0.8965], ["Cl", "4d", 0, 0.1225, 0.3138], ["Cl", "4d", 0, 0.2613, 0.7684], ["Cl", "4d", 0, 0.4028, 0.4413]], "relaxed_in": "r²SCAN+rVV10", "starting_structure": "a calculated one from the Alexandria database"}, "ground_state": {"method": "r²SCAN+rVV10", "program": "dft", "energy_above_hull_meV_per_atom": 64, "magnetic_order": "none"}, "notes_on_the_results": {"notes": ["By Löwdin's projections, Cl1's p orbital along the axis of Vzz holds 1.66 electrons, and the two across it 1.93 each on average; Cl2's p orbital along the axis of Vzz holds 1.69 electrons, and the two across it 1.94 each on average; Cl4's p orbital along the axis of Vzz holds 1.67 electrons, and the two across it 1.94 each on average. These counts move charge from anions to cations, so they compare only between sites with like neighbours, and to about 0.03 electron. In our tests such counts followed large changes of a gradient, but not always those of about 10%.", "The remaining notes are on the crystal's structure and ground state.", "The crystal's relaxation moved far from the starting structure."]}, "run_times": {"this_property": ["r²SCAN+rVV10 single point with electric field gradients (12 atoms, 100 k-points): 75 s on 4 vCPUs (Intel Xeon).", "r²SCAN+rVV10 single point (12 atoms, 100 k-points): 86 s on 4 vCPUs (Intel Xeon).", "Together these used 11 vCPU-minutes."]}}